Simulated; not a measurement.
{"formula": "La2IrGe2", "space_group": "C2/m", "property": "Bader charges", "method": {"name": "r²SCAN, with Bader's analysis of the density", "program": "our DFT code", "known_error": "In our tests on over 100 crystals, our DFT code's and VASP's mean charges of an element differed by 0.01 e in the median, and by about 0.3 e at most, in perchlorates, where our DFT code's match a calculation with all the electrons."}, "notes": ["Sites are numbered by element in the order of the structure's list, and are given only where an element's atoms differ by 0.05 e or more.", "A Bader charge is not an oxidation state: in a salt it's usually smaller, and in an alloy it also counts how the atoms share the space.", "Our own script averages the atoms' charges, and gives any maximum of the density on a bond between two like atoms of a non-metal or metalloid to those atoms.", "Electrons between the atoms, as in an electride, count as an atom's unless the density has a maximum there.", "The values leave out spin–orbit coupling."], "structure": {"cell": {"a": 11.39, "b": 4.375, "c": 10.704, "beta": 116.41}, "sites": [["La", "4i", 0.0077, 0, 0.3382], ["La", "4i", 0.1923, 0, 0.1165], ["Ir", "4i", 0.2776, 0, 0.6699], ["Ge", "4i", 0.3246, 0, 0.4446], ["Ge", "4i", 0.4923, 0, 0.1189]], "relaxed_in": "r²SCAN", "starting_structure": "a guess, made by putting other elements into a structure that a learned potential had relaxed, and scaling its cell"}, "values": {"mean_charges_e": {"La": 1.44, "Ir": -1.46, "Ge": -0.7}, "charges_of_unlike_sites_e": {"La1": 1.47, "La2": 1.41, "Ge1": -0.32, "Ge2": -1.09}, "mean_basin_volumes_Å3": {"La": 23.3, "Ir": 25.5, "Ge": 23.7}}, "ground_state": {"method": "r²SCAN", "program": "our DFT code", "energy_above_hull_meV_per_atom": 19, "magnetic_order": "none"}, "notes_on_the_results": {"notes": ["The remaining notes are on the crystal's structure and ground state.", "Another structure of this formula, one from Alexandria in space group C2/m too but with its atoms arranged differently, lies 18 meV per atom below the crystal."]}, "run_times": {"this_property": ["Our DFT code, r²SCAN single point with Bader charges (10 atoms, 480 k-points): 21 s on 16 vCPUs (AMD EPYC)."]}}